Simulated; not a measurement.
{"formula": "ScAsS", "space_group": "P4/nmm", "property": "Bader charges", "method": {"name": "r²SCAN, with Bader's analysis of the density", "program": "our DFT code", "known_error": "In our tests on over 100 crystals, our DFT code's and VASP's mean charges of an element differed by 0.01 e in the median, and by about 0.3 e at most, in perchlorates, where our DFT code's match a calculation with all the electrons."}, "notes": ["A Bader charge is not an oxidation state: in a salt it's usually smaller, and in an alloy it also counts how the atoms share the space.", "Our own script averages the atoms' charges, and gives any maximum of the density on a bond between two like atoms of a non-metal or metalloid to those atoms.", "Electrons between the atoms, as in an electride, count as an atom's unless the density has a maximum there."], "structure": {"origin_choice": 2, "cell": {"a": 3.678, "c": 8.068}, "sites": [["Sc", "2c", 0.25, 0.25, 0.2925], ["As", "2a", 0.75, 0.25, 0], ["S", "2c", 0.25, 0.25, 0.6239]], "relaxed_in": "r²SCAN", "starting_structure": "a calculated one from the Alexandria database"}, "values": {"mean_charges_e": {"Sc": 1.79, "As": -0.51, "S": -1.28}, "mean_basin_volumes_Å3": {"Sc": 10.4, "As": 20.6, "S": 23.5}}, "ground_state": {"method": "r²SCAN", "program": "our DFT code", "energy_above_hull_meV_per_atom": 59, "magnetic_order": "none"}, "run_times": {"this_property": ["Our DFT code, r²SCAN single point with Bader charges (6 atoms, 384 k-points): 8 s on 4 vCPUs (AMD EPYC)."]}}